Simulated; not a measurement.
{"formula": "VMnFe", "space_group": "P3m1", "property": "Bader charges", "method": {"name": "r²SCAN, with Bader's analysis of the density", "program": "our DFT code", "known_error": "In our tests on over 100 crystals, our DFT code's and VASP's mean charges of an element differed by 0.01 e in the median, and by about 0.3 e at most, in perchlorates, where our DFT code's match a calculation with all the electrons."}, "notes": ["Sites are numbered by element in the order of the structure's list, and are given only where an element's atoms differ by 0.05 e or more.", "A Bader charge is not an oxidation state: in a salt it's usually smaller, and in an alloy it also counts how the atoms share the space.", "Our own script averages the atoms' charges, and gives any maximum of the density on a bond between two like atoms of a non-metal or metalloid to those atoms.", "Electrons between the atoms, as in an electride, count as an atom's unless the density has a maximum there.", "The remaining notes are on the crystal's structure and ground state.", "r²SCAN puts the magnetic metals Cr, Fe and Co too low in energy beside many of their compounds, so one that has been made can seem unstable, most of all where that element is among its competing phases.", "r²SCAN can give a metal moments that are too large, or that the real one lacks, and can choose the wrong order.", "r²SCAN's large moments on V made several metals' volumes over 5% too large in our tests."], "structure": {"cell": {"a": 4.131, "c": 5.072}, "sites": [["V", "1a", 0, 0, 0], ["V", "1b", "1/3", "2/3", 0.3561], ["Mn", "1a", 0, 0, 0.507], ["Mn", "1c", "2/3", "1/3", 0.1838], ["Fe", "1b", "1/3", "2/3", 0.8441], ["Fe", "1c", "2/3", "1/3", 0.6854]], "relaxed_in": "r²SCAN", "starting_structure": "a calculated one from the Alexandria database"}, "values": {"mean_charges_e": {"V": 0.7, "Mn": -0.3, "Fe": -0.4}, "charges_of_unlike_sites_e": {"Mn1": -0.24, "Mn2": -0.36, "Fe1": -0.49, "Fe2": -0.31}, "mean_basin_volumes_Å3": {"V": 10.9, "Mn": 13.3, "Fe": 13.3}}, "ground_state": {"method": "r²SCAN", "program": "our DFT code", "energy_above_hull_meV_per_atom": 42, "magnetic_order": "ferrimagnetic"}, "run_times": {"this_property": ["Our DFT code, r²SCAN single point with Bader charges (6 atoms, 1,152 k-points, spin-polarised): 1.8 min on 4 vCPUs (AMD EPYC)."]}}